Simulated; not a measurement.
{"formula": "ThIr3B2", "space_group": "P6/mmm", "property": "plasma frequency and Fermi velocity", "method": {"name": "r²SCAN", "program": "The DFT code and BoltzTraP2 26.3.1", "known_error": "In our tests on 28 metals, its plasma frequencies missed the measured ones by 13% in the median and were mostly too high, most of all in the magnets Fe and FeSn, at 1.7 and 2.6 times the measured."}, "notes": ["BoltzTraP2 interpolated the bands from 3760 irreducible k-points. The sums over the Fermi surface are at 300 K, without spin–orbit coupling. The plasma frequency is Drude's, unscreened. All electrons are taken to have one mean free path λ, which isn't calculated. Correlations that make electrons heavier are left out.", "These are the figures of the magnetic order that is given, and can change much with that order.", "The remaining notes are on the crystal's structure and ground state.", "A real form can lie above another if it is made at high pressure or temperature. DFT can also misrank two forms, as r²SCAN puts rutile above anatase, and hcp Co above bcc."], "caution": "The crystal's structure or ground state is in some doubt; see the notes after the results.", "structure": {"cell": {"a": 5.467, "c": 3.231}, "sites": [["Th", "1a", 0, 0, 0], ["Ir", "3g", 0.5, 0, 0.5], ["B", "2c", "1/3", "2/3", 0]], "relaxed_in": "r²SCAN", "starting_structure": "a measured one from the Crystallography Open Database"}, "values": {"plasma_frequency_eV": 4.89, "rms_fermi_velocity_1e5_m_per_s": 6.54, "resistivity_times_mean_free_path_1e-16_ohm_m2": 14.0, "lowest_plasma_frequency_eV": 2.81, "highest_plasma_frequency_eV": 7.48, "resistivity_times_mean_free_path_along_best_axis_1e-16_ohm_m2": 6.19, "resistivity_times_mean_free_path_along_worst_axis_1e-16_ohm_m2": 38.4}, "ground_state": {"method": "r²SCAN", "program": "dft", "energy_above_hull_meV_per_atom": 23, "magnetic_order": "antiferromagnetic", "kind_of_order_is_decided_in_this_method": false}, "notes_on_the_results": {"notes": ["The plasma frequency is 2.81 eV in the ab plane and 7.48 along c, with a root mean square of 4.89. On their own k-mesh, these sums have 0.30 states per eV and atom at the Fermi level.", "The resistivity times λ is 38.4 × 10⁻¹⁶ Ω m² in the ab plane and 6.19 along c, with a harmonic mean of 14.0.", "The remaining notes are on the crystal's structure and ground state.", "The crystal lies 23 meV per atom above another structure of this formula, one from our own calculations in space group Ama2.", "The magnetic order is undecided, since the lowest states are too close to rank with confidence. Only some starts reach its moments, and DFT often gives such a metal moments that the real one lacks, so this one's may not be real."]}, "run_times": {"this_property": ["r²SCAN single point with band energies, 16 runs (12 atoms, 750 k-points, spin-polarised): from 28 s (bands at 92 k-points) to 67 s (bands at 627 k-points) on 16 vCPUs (AMD EPYC), summing to 13 min.", "BoltzTraP2, band interpolation and Boltzmann transport, 4 runs (12 atoms, 16 bands): from 9 s (92 irreducible k-points) to 26 s (1,410 irreducible k-points) on 4 vCPUs (AMD EPYC), summing to 60 s.", "BoltzTraP2, band interpolation and Boltzmann transport (12 atoms, 16 bands, 3,760 irreducible k-points): 54 s on 32 vCPUs (Intel Xeon).", "Together these used 4.0 vCPU-hours."]}}